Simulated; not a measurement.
{"formula": "CeNpS3", "space_group": "Pnma", "property": "magnetic ground state among collinear orders", "method": {"name": "r²SCAN", "program": "dft", "known_error": "On compounds of Ce, Yb and the actinides in our tests, it told rightly whether a magnet has a net moment or is an antiferromagnet in 29 of 41, and gave moments to 30 of 43 that have no magnetic order. Its competing phases and elements may have used any of our builds. Put on one zero, their energies agreed within 0.13 meV per atom in nine of ten, but about one magnetic run in fifty ended in another state."}, "notes": ["The moments are spins alone, and a site's is that within a sphere whose radius is about 0.4 of its atom's shortest bond.", "r²SCAN leaves the 4f electron of trivalent Ce at the Fermi level, which can make an insulator a metal. A partly filled 4f shell has several states in r²SCAN, and a calculation can end in one that is up to 0.1 eV per atom above the lowest.", "A partly filled 5f shell has several states in r²SCAN, and a calculation can end in one that is up to 0.1 eV per atom above the lowest, with another gap and another ranking of the magnetic orders.", "The moments on neptunium are the spins alone, without the orbital moment, which opposes the spin and is usually as large or larger. The real moments on neptunium, and their order, may be quite different, or they may vanish.", "r²SCAN puts the filled 5f levels of neptunium too high and the empty ones too low, so the real gap may be much wider than r²SCAN's.", "The moment on Ce is the spin alone, without the orbital moment, which opposes the spin and is usually larger."], "caution": "Some of these results are doubtful; see the notes after them.", "values": {"magnetic_order": "antiferromagnetic", "kind_of_order_is_decided_in_this_method": false, "net_moment_μB_per_formula_unit": 0.0, "site_moments_μB": {"Ce": [0.98, -0.98], "Np": [3.61, -3.61]}}, "structure": {"cell": {"a": 7.534, "b": 4.078, "c": 15.5}, "sites": [["Ce", "4c", 0.1388, 0.25, 0.2051], ["Np", "4c", 0.2644, 0.25, 0.9569], ["S", "4c", 0.0111, 0.25, 0.3932], ["S", "4c", 0.1499, 0.25, 0.7815], ["S", "4c", 0.3743, 0.25, 0.5651]], "relaxed_in": "r²SCAN", "starting_structure": "a calculated one from the Alexandria database"}, "ground_state": {"method": "r²SCAN", "program": "dft", "energy_above_hull_meV_per_atom": 5}, "notes_on_the_results": {"notes": ["By their coarse meshes of k-points, the list's energies can be several meV off.", "The magnetic order is undecided, since the lowest states are too close to rank with confidence. One of them has a net moment of 4.0 μB per formula unit, and the values are for another. Np spins are opposed in all of the Np–Np pairs at 4.08 Å and in half at 4.31 Å. Ce spins are parallel out to 4.02 Å, and opposed in all of the Ce–Ce pairs at 4.08 Å and in all at 5.72 Å. The spins form (010) layers 2.0 Å apart, two up and two down.", "This is the lowest state found from 55 collinear starts. The list's distances and energies, per Ce or Np atom, are from rougher runs with fewer k-points, on the structure relaxed from parallel spins. With the two compared states relaxed and with the full k-points, this state lies 97 meV per Ce or Np atom below the state that parallel spins led to. The order that is lowest in the list was relaxed too, and ended clearly higher. Some spins of a parallel start turned over by themselves, so there is no relaxed parallel state to compare with. The list leaves out further states, from −95 up.", "In its magnetic order, a distortion shifts atoms by up to 0.01 Å, which is averaged out in the structure that is given.", "A further run with spin–orbit coupling didn't finish."]}}